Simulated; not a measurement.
{"formula": "CaMg30MnO32", "space_group": "P4/mmm", "property": "relaxed structure and formation energy", "method": {"name": "r²SCAN+U (U = 1.7 eV on Mn)", "program": "dft", "known_error": "On oxides and halides with a U in our tests, it missed measured formation enthalpies by 0.03 eV per atom and volumes by 1% on average. Its competing phases and elements may have used any of our builds. Put on one zero, their energies agreed within 0.13 meV per atom in nine of ten, but about one magnetic run in fifty ended in another state."}, "notes": ["A learned potential took the relaxation's first steps, and DFT finished it. No distortion of lower symmetry was looked for, except any that an order of spins or orbitals brings, so the crystal may be unstable against one.", "The hull is built from a list of measured and predicted phases of these elements, in the same method. Most of those were relaxed by a learned potential and then loosely by DFT, which in a few left the potential's cell as it was.", "The energies of the metals with a U, and of O₂, F₂ and Cl₂, each have a shift that is fitted to measured formation enthalpies.", "A label such as Mg1 counts that element's sites, in the structure's order.", "The formation energy is relative to fcc Ca, hcp Mg, Mn's fitted energy and O₂'s fitted energy.", "In our tests on oxides of divalent Mn or Ni, the gap in r²SCAN with a U was mostly too narrow, by up to 1.8 eV.", "r²SCAN+U can choose the wrong magnetic order, or give one to a crystal that really has none."], "caution": "Some of these results are doubtful; see the notes after them.", "values": {"formation_energy_eV_per_atom": -2.999, "energy_above_hull_meV_per_atom": 21, "band_gap_eV": 2.97, "density_g_per_cm3": 3.64, "volume_Å3_per_atom": 9.52, "magnetic_order": "ferromagnetic", "kind_of_order_is_decided_in_this_method": false, "net_moment_μB_per_formula_unit": 5.0, "dimensions_of_bonding": 3, "is_polar": false, "nearest_neighbours_Å": {"Mg–O": 2.01, "Mn–O": 2.06, "Ca–O": 2.18}, "neighbours": {"Ca": "6 O (2 at 2.18 and 4 at 2.23 Å) [CaO₆ octahedron]", "Mg1, Mg2, Mg3 and Mg4": "6 O at 2.01 to 2.14 Å [MgO₆ octahedron]", "Mg5, Mg6, Mg7 and Mg8": "6 O at 2.08 to 2.16 Å [MgO₆ octahedron, angles 88 to 94°]", "Mn": "6 O (2 at 2.06 and 4 at 2.20 Å) [MnO₆ octahedron]", "O1": "1 Mn at 2.06 Å, 4 Mg at 2.16 Å and 1 Ca at 2.18 Å", "O2, O3, O6, O7 and O8": "6 Mg at 2.08 to 2.14 Å", "O4": "5 Mg (1 at 2.01, 2 at 2.14 and 2 at 2.15 Å) and 1 Ca at 2.23 Å", "O5": "5 Mg (1 at 2.04, 2 at 2.10 and 2 at 2.13 Å) and 1 Mn at 2.20 Å"}, "shortest_distances_of_other_pairs_Å": {"Mg–Mg": 2.96, "Mg–Mn": 3.01, "Ca–Mg": 3.03}, "lowest_mixture_of_other_formulas": [{"formula": "MgO", "space_group": "Fm-3m", "share_of_atoms": 0.938, "formation_energy_eV_per_atom": -3.047, "structure_is_from": "the Materials Project"}, {"formula": "CaO", "space_group": "Fm-3m", "share_of_atoms": 0.031, "formation_energy_eV_per_atom": -3.293, "structure_is_from": "the Materials Project"}, {"formula": "MnO", "space_group": "Fm-3m", "share_of_atoms": 0.031, "formation_energy_eV_per_atom": -1.97, "structure_is_from": "the Materials Project"}], "energy_above_that_mixture_meV_per_atom": 21}, "structure": {"cell": {"a": 8.475, "c": 8.478}, "sites": [["Ca", "1a", 0, 0, 0], ["Mg", "1c", 0.5, 0.5, 0], ["Mg", "1d", 0.5, 0.5, 0.5], ["Mg", "2e", 0, 0.5, 0.5], ["Mg", "2f", 0, 0.5, 0], ["Mg", "4j", 0.2531, 0.2531, 0], ["Mg", "4k", 0.2512, 0.2512, 0.5], ["Mg", "8s", 0.2543, 0, 0.2522], ["Mg", "8t", 0.2505, 0.5, 0.2503], ["Mn", "1b", 0, 0, 0.5], ["O", "2g", 0, 0, 0.2574], ["O", "2h", 0.5, 0.5, 0.2503], ["O", "4i", 0, 0.5, 0.2511], ["O", "4l", 0.2629, 0, 0], ["O", "4m", 0.2592, 0, 0.5], ["O", "4n", 0.2524, 0.5, 0], ["O", "4o", 0.2516, 0.5, 0.5], ["O", "8r", 0.2498, 0.2498, 0.2501]], "relaxed_in": "r²SCAN+U (U = 1.7 eV on Mn)", "before_relaxation": {"source": "a calculated one from the Materials Project", "space_group": "P4/mmm", "cell": {"a": 8.575, "c": 8.583}, "sites": [["Ca", "1a", 0, 0, 0], ["Mg", "1c", 0.5, 0.5, 0], ["Mg", "1d", 0.5, 0.5, 0.5], ["Mg", "2e", 0, 0.5, 0.5], ["Mg", "2f", 0, 0.5, 0], ["Mg", "4j", 0.2528, 0.2528, 0], ["Mg", "4k", 0.251, 0.251, 0.5], ["Mg", "8s", 0.2541, 0, 0.252], ["Mg", "8t", 0.25, 0.5, 0.2502], ["Mn", "1b", 0, 0, 0.5], ["O", "2g", 0, 0, 0.2571], ["O", "2h", 0.5, 0.5, 0.25], ["O", "4i", 0, 0.5, 0.2512], ["O", "4l", 0.2625, 0, 0], ["O", "4m", 0.2584, 0, 0.5], ["O", "4n", 0.2522, 0.5, 0], ["O", "4o", 0.2511, 0.5, 0.5], ["O", "8r", 0.2495, 0.2495, 0.25]]}}, "notes_on_the_results": {"notes": ["Another state ties with parallel spins, which are shown by convention.", "Through its 6 O, Ca shares edges with 12 Mg, and corners with 4 Mg and 2 Mn. Through its 6 O, each Mg shares edges with 0 to 1 Ca, 10 to 12 Mg and 0 to 1 Mn, and corners with 0 to 2 Ca, 4 to 6 Mg (Mg–O–Mg 176 to 180°) and 0 to 2 Mn. Through its 6 O, Mn shares edges with 12 Mg, and corners with 2 Ca and 4 Mg.", "The magnetic order is undecided, since the lowest states are too close to rank with confidence. The spins lie 8.5 Å or more apart and hardly couple, so they would be paramagnetic at all but the lowest temperatures.", "The gap depends on the order: in r²SCAN+U and on the same k-points, another state, with opposed spins and no net moment, has a gap that is 0.17 eV wider.", "Occupations of the d shells' natural orbitals, out of 1 for each spin, with U = 1.7 eV on Mn: Mn, majority 1.00 × 4, 0.99 and minority 0.12, 0.10, 0.04 × 2, 0.03.", "Whether the band gap is direct is left open, since the calculated cell is nearly 32 copies of a smaller one, whose bands it folds together."]}, "run_times": {"relaxation_and_ground_state": ["The learned potential PET-OMat, first guess at the structure, which DFT may not use (64 atoms): 13 s on 4 vCPUs (AMD EPYC).", "r²SCAN+U single point, 11 runs (spin-polarised): from 15 s (64 atoms, 3×3×3 k-mesh) to 99 s (128 atoms, 4×4×4 k-mesh) on 16 vCPUs, summing to 8.1 min.", "r²SCAN+U relaxation (64 atoms, 3×3×3 k-mesh, spin-polarised, 5 steps): 33 s on 16 vCPUs (Intel Xeon).", "r²SCAN+U single point with band energies, 3 runs (64 atoms, 128 k-points, spin-polarised): from 2.0 min (bands at 28 k-points) to 2.9 min (bands at 18 k-points) on 16 vCPUs, summing to 7.5 min.", "Together these used 4.3 vCPU-hours."]}}